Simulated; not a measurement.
{"formula": "CsNBr", "space_group": "P-3m1", "property": "refractive index and optical absorption", "method": {"name": "r²SCAN+rVV10 by independent particles, moved to HSE06's gap, without excitons, local fields, phonons or spin–orbit coupling", "program": "dft", "known_error": "In our tests on 54 crystals with direct gaps over 1.2 eV, it missed the refractive index measured below the gap by 3% on average, while Abbe numbers were about a quarter too high, and absorption near the edge was often only half the measured."}, "notes": ["The onsets rest on HSE06's gap, which is too narrow in such halides, and leave out excitons, which lower a real edge and so take back part of that error. In our tests on five, that gap lay from 1.5 eV under the measured edge of absorption to 0.3 above it.", "Coordinates of k are in the reciprocal axes of the conventional cell.", "The remaining notes are on the crystal's structure and ground state.", "The gap in r²SCAN+rVV10 is typically 20 to 30% too narrow, by our tests."], "caution": "Some of these results are doubtful; see the notes after them.", "structure": {"cell": {"a": 6.145, "c": 7.174}, "sites": [["Cs", "2d", "1/3", "2/3", 0.2446], ["N", "2c", 0, 0, 0.4237], ["Br", "2d", "1/3", "2/3", 0.7446]], "relaxed_in": "r²SCAN+rVV10", "starting_structure": "a calculated one from the Open Quantum Materials Database"}, "values": {"refractive_index_at_long_wavelengths": 1.55, "electronic_permittivity": 2.41, "refractive_index_at_589_nm": 1.57, "refractive_index_at_589_nm_by_polarisation": {"across c": 1.56, "along c": 1.6}, "birefringence_at_long_wavelengths": 0.044, "birefringence_at_589_nm": 0.044, "abbe_number": 41, "onset_of_direct_absorption_at_1_per_μm_eV": 5.49, "onset_above_band_gap_eV": 0.14, "onset_of_direct_absorption_at_10_per_μm_eV": 5.53, "direct_absorption_at_589_nm_per_μm": 0, "efficiency_of_an_ideal_solar_cell_0.5_μm_thick_by_direct_absorption_percent": 0.0}, "ground_state": {"method": "r²SCAN+rVV10", "program": "dft", "energy_above_hull_meV_per_atom": 61, "magnetic_order": "none"}, "notes_on_the_results": {"notes": ["Every transition is moved up by 1.16 eV, which makes the least direct gap 5.45 eV, as in HSE06. The band gap in HSE06 is 5.35 eV, and without phonons nothing is absorbed between the two.", "The transition across r²SCAN+rVV10's least direct gap, at a point near k = (0.14, 0.14, 0), is weak: its Kane energy 2|p|²/m is 0.01 eV, as a mean over polarisations (0.02 across c and 0.00 along c). The first transition at that point whose mean Kane energy is 1 eV or more lies 1.50 eV higher. But absorption is strong just above that gap, so the transition across the least direct gap doesn't describe the edge.", "The polarisations' onsets lie close together: their spread, from where one reaches 1 per μm to where all do, is 0.03 eV.", "Up to 12 eV, the mean ε₂, smoothed by 0.1 eV, has peaks of 1.7 at 5.7 eV, 3.5 at 9.6 eV, 1.9 at 10.7 eV and 4.5 at 11.3 eV.", "Spin–orbit coupling, which is left out, narrows the least direct gap by 0.12 eV, and may move the onsets by as much.", "The remaining notes are on the crystal's structure and ground state.", "The crystal's relaxation began in space group C2/m with 6 atoms in the primitive cell, and ended within 0.03 Å of the higher symmetry of space group P-3m1."]}, "run_times": {"this_property": ["HSE06 single point with band energies (6 atoms, 3×3×3 k-mesh, bands at 10 k-points): 20 s on 16 vCPUs (Intel Xeon).", "r²SCAN+rVV10 single point with independent-particle optics (6 atoms, 72 k-points, 36-point k-mesh for the optics, 61 bands, k·p interpolation between the k-points): 43 s on 4 vCPUs (Intel Xeon).", "r²SCAN+rVV10 single point with independent-particle optics (6 atoms, 72 k-points, 1 k-point for the optics, 19 empty bands): 23 s on 4 vCPUs (Intel Xeon).", "Together these used 9.7 vCPU-minutes."]}}